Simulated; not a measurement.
{"property": "capture of carriers at a defect's level", "host": "silicon", "formula": "Si", "space_group": "Fd-3m", "defect": "an interstitial Co", "symbol": "Co_i", "level": "(+1/0)", "series": ["Capture at the levels of Co_i in silicon", "Capture at the (+1/0) level of Co_i in silicon, alone and with a neighbouring defect", "Capture at the (+1/0) level of interstitials in silicon", "Capture at the (+1/0) level of interstitial Co, in several hosts"], "method": "Every value is calculated by DFT, and not measured, in our plane-wave PAW DFT code. Each is under its method's name: the screened hybrid HSE06; DD-r²SCAN, which is r²SCAN with a share of 1/ε∞ = 0.089 of unscreened exact exchange; the middle-range hybrid HISS; or plain r²SCAN, whose gap is too narrow. The cell has 216 sites, on r²SCAN's lattice, with a shifted 2×2×2 k-mesh and smooth cutoffs centred on 390 eV (HSE06 and HISS) and 510 eV (DD-r²SCAN and r²SCAN). Each charge's start came from a search of many sites, shapes and spins in r²SCAN and HSE06, on an earlier build. HSE06 relaxed those starts. To find two states that a downhill path joins, one charge's structure is then given the other charge and relaxed. Each method relaxed both states at those spins, and followed each along the line through the minima, with closed shells kept unpolarised. Lower electronic states were searched for at both minima's structures, and not at the other points. The points take a looser SCF tolerance than the default, which moved a test's energy by under 0.2 meV. Where the carrier leaves its orbital on the defect, the difference of the two curves is extended as a straight line. Levels have Kumagai and Oba's correction (Phys. Rev. B 89, 195205), and count from that method's own band edges. Cross-sections follow Alkauskas, Yan and Van de Walle (Phys. Rev. B 90, 075202), on each method's anharmonic curves. All take HSE06's electron–phonon coupling with the bands within 26 meV of the edge, uncorrected for the cell's charge, and a point charge's Sommerfeld factor at HSE06's harmonic mean mass. That analysis is by our own code. There is no spin–orbit coupling, dispersion term, vibrational entropy or narrowing of the gap by vibrations.", "lab_check": {"result": "This kind missed most of the marks that were set before it was compared with measurements. Only its levels passed. The figures are HSE06's, mostly for Si, Ge and GaN, and no gate oxide or silicon nitride was checked.", "levels": "Passed in HSE06 and DD-r²SCAN, and missed in the other two. 55 of 57 were found, and missed by 0.13 eV on average (10% of the gap), and by up to 0.67. DD-r²SCAN's missed by 0.13, HISS's by 0.18 and r²SCAN's by 0.28. Differences within a host missed by 0.14 eV, which is 90% of their mean size, though those over 0.2 eV had the right sign in 93% of pairs. The only three in oxides (Ga₂O₃ and ZnO) were all about 0.4 eV too shallow (34 to 71% of their depth). HSE06's gaps of GaN and AlN are 8% too narrow, and the other hybrids' 5 to 16% too wide. Oxides' gaps may be further off.", "relaxation_energies": "Missed. 20 were too large by 0.17 eV on average (53% of the measured mean), as an offset and not a factor, and the other hybrids' were larger still. In GaN about 0.07 eV of that comes from how the measured ones are defined. Changes within a host were good to 28%, and those over 0.1 eV had the right sign in 96% of pairs. Ten phonon energies were 37% too low, largely as they leave out the ions beyond the cell.", "light": "Missed. All 16 energies were too low, by 0.45 eV on average (17%; DD-r²SCAN's missed by 12% and HISS's by 11%) and by up to 1.3 in ZnO, though changes over 0.2 eV within a host all had the right sign. Ten widths in GaN were within 11% on average, but their order was unreliable.", "cross_sections": "Missed badly. 30 of 44 got a value. The 16 that release under three times their relaxation energy were off by a median factor of 10, and by up to 10⁵. The other 14 were off by a median factor of about 6,000, and by up to 10¹⁰ or more, nearly all too low, as were all 7 at attractive centres.", "barriers": "Missed. The cross-sections' own had a value for only 11, which missed by 0.02 eV on average, or as much as their size. Of the 16 classical barriers on the curves, 8 were under 0.1 eV, and the rest were 0.12 to 2.3 eV. So a high barrier or a small cross-section here doesn't show that the real capture is slow."}, "known_error": "A random sample, of 69 levels of 25 defects, was repeated in HSE06 in a cell about twice as large, at one k-point. In gaps over 2 eV the levels moved by 0.3% of the gap on average, the relaxation energies by 1.5% of their mean and the barriers by 5% of theirs. In narrower gaps those were 1.3%, 7% and 27%, the last mostly in a few cases. Cross-sections typically moved under twofold, but at worst by over 10⁵ (in Ge). By the later, fuller set of those repeats, about one in nine distances between the minima, and one in seven Huang–Rhys factors, moved by 10% or more. Searching 26 crossings in all coordinates changed their barriers by about 20% of their mean, and lowered 5 by over 0.1 eV. In a small cell, VASP's HSE06 repeated 172 sums of the two relaxation energies to 0.3% of their mean in the wider gaps, and to 0.5% in the narrower. In one more it ended in another electronic state, and was 55% higher. A barrier that rests on an extended curve is rough. Searching 61 defects again, with three times the random moves, found a lower state at 7 of their 183 stable charges (4%).", "definitions": "Q is the mass-weighted distance along the straight line from the higher charge's minimum (x = 0) to the lower's (x = 1). A charge's relaxation energy is its energy at the other's structure above its own minimum. Its phonon energy is from the cell's curvature along Q about that minimum, and its Huang–Rhys factor counts the phonons in its relaxation. A barrier on the curves is the least classical energy at which the two states meet, with the carrier at its band's edge. Tunnelling or a crossing off the line can make a real activation energy far lower, and a repulsive centre's field adds to it. Marcus's is (released − λ)²/4λ, for the mean relaxation energy λ, where the two are within twofold. A capture is inverted if it releases more than the final charge's relaxation energy. Light's energies are vertical ones, between the level and that band's edge. They're given where they lie in the gap and both charges keep the carrier on the defect, and don't show that it glows. A width is at half height, for a Gaussian. It takes one vibration along the line for all those in the cell, and so is narrower than they would give wherever soft and stiff ones both take part. A cross-section is for direct capture by many phonons alone, into one final structure, and is the coefficient over √(3kT/m), with the density-of-states mass. It leaves out capture through excited or hydrogen-like states, other vibrations, Auger capture and light, so a real one can be far larger. The carrier is taken to be in its band, though many oxides trap holes by themselves. A host's atom between the sites, with an empty site beside it, has sometimes just swung aside by about 1 Å, with its bonds whole. A small v is a vacancy.", "notes_with_values_in_HSE06_unless_they_name_another_method": ["Some of these results are doubtful; see the notes after them."], "band_gap_eV": {"HSE06": 1.14, "DD-r²SCAN": 1.15, "HISS": 1.42, "r²SCAN": 0.77}, "level_above_valence_band_eV": {"HSE06": 1.12, "DD-r²SCAN": 0.99, "HISS": 1.51, "r²SCAN": 0.55}, "distance_between_the_minima_u½Å": {"HSE06": 1.99, "DD-r²SCAN": 1.9, "HISS": 2.2, "r²SCAN": 0.59}, "longest_move_of_an_atom_Å": {"HSE06": 0.22, "DD-r²SCAN": 0.21, "HISS": 0.25, "r²SCAN": 0.03}, "states": [{"charge": 1, "net_spin_μB": 2, "structure_in_HSE06": "One Co lies between the sites, with 10 Si at 2.43 to 2.74 Å.", "relaxation_energy_eV": {"HSE06": 0.18, "DD-r²SCAN": 0.16, "HISS": 0.24, "r²SCAN": 0.04}, "phonon_energy_meV": {"HSE06": 19, "DD-r²SCAN": 19, "HISS": 19, "r²SCAN": 30}, "Huang_Rhys_factor": {"HSE06": 9.8, "DD-r²SCAN": 8.8, "HISS": 12.0, "r²SCAN": 1.3}}, {"charge": 0, "net_spin_μB": 1, "structure_in_HSE06": "One Co lies between the sites, with 10 Si at 2.32 to 2.98 Å.", "relaxation_energy_eV": {"HSE06": 0.06, "DD-r²SCAN": 0.04, "HISS": 0.09, "r²SCAN": 0.04}, "phonon_energy_meV": {"HSE06": 15, "DD-r²SCAN": 15, "HISS": 16, "r²SCAN": 30}, "Huang_Rhys_factor": {"HSE06": 3.9, "DD-r²SCAN": 2.8, "HISS": 5.6, "r²SCAN": 1.2}}], "electron_capture": {"reaction": "Co_i(+1) + e⁻ → Co_i(0)", "centre": "attractive", "energy_released_eV": {"HSE06": 0.02, "DD-r²SCAN": 0.16, "HISS": -0.09, "r²SCAN": 0.22}, "barrier_rests_on_an_extended_curve_in": "r²SCAN", "barrier_on_the_curves_eV": {"HSE06": 0.02, "DD-r²SCAN": "not found, as the level stops moving", "HISS": 0.1, "r²SCAN": 0.24}, "Marcus's_barrier_eV": {"r²SCAN": 0.23}, "emitted_light_eV": {"DD-r²SCAN": 0.12, "r²SCAN": 0.19}, "its_width_at_0_K_eV": {"r²SCAN": 0.08}, "absorbed_light_that_frees_the_carrier_eV": {"HSE06": 0.2, "DD-r²SCAN": 0.32, "HISS": 0.14, "r²SCAN": 0.26}, "doubts_on_the_cross_section": "An attractive centre often captures much faster through its hydrogen-like states.", "direct_multiphonon_cross_section_at_300_K_cm²": {"HSE06": 8.7e-15, "HISS": 4.8e-17, "r²SCAN": 1.5e-16}, "its_range_among_the_hybrids_in_decades": 2.3, "in_HSE06": {"coupling_eV_per_u½Å": 0.0096, "coupling_taken_at": "Co_i(0)", "Sommerfeld_factor_at_300_K": 7.4, "coefficient_at_300_K_cm³_per_s": 1.8e-07, "cross_section_cm²": {"150 K": 1.4e-14, "450 K": 5.8e-15}, "its_activation_energy_near_300_K_eV": -0.02}}, "hole_capture": {"reaction": "Co_i(0) + h⁺ → Co_i(+1)", "centre": "neutral", "energy_released_eV": {"HSE06": 1.12, "DD-r²SCAN": 0.99, "HISS": 1.51, "r²SCAN": 0.55}, "barrier_rests_on_an_extended_curve_in": "HSE06, DD-r²SCAN and HISS", "barrier_on_the_curves_eV": {"HSE06": "1.9 to over 2.5, by where the extension begins", "DD-r²SCAN": "1.7 to over 2.5, by where the extension begins", "HISS": "over 2.5", "r²SCAN": 1.91}, "Marcus's_barrier_eV": {"r²SCAN": 1.73}, "emitted_light_eV": {"HSE06": 0.94, "DD-r²SCAN": 0.83, "HISS": 1.28, "r²SCAN": 0.51}, "its_width_at_0_K_eV": {"HSE06": 0.17, "DD-r²SCAN": 0.16, "HISS": 0.19, "r²SCAN": 0.08}, "absorbed_light_that_frees_the_carrier_eV": {"DD-r²SCAN": 1.03, "r²SCAN": 0.59}, "direct_multiphonon_cross_section_at_300_K_cm²": {"HISS": "under 1e-24", "r²SCAN": 1.7e-24}, "in_HSE06": {"coupling_eV_per_u½Å": 0.031, "coupling_taken_at": "Co_i(0)", "Sommerfeld_factor_at_300_K": 1.0}}, "agreement_between_methods": {"the_level_lies": {"in the gap's upper half": "HSE06, DD-r²SCAN and r²SCAN", "outside the gap": "HISS"}, "the_lower_barrier_on_the_curves_is": {"the electron's": "HISS and r²SCAN"}, "the_electron's_capture_is": {"not inverted": "HSE06 and HISS", "inverted": "DD-r²SCAN and r²SCAN"}, "the_hole's_capture_is": {"inverted": "HSE06, DD-r²SCAN, HISS and r²SCAN"}, "range_of_λ_among_the_hybrids_as_percent_of_its_mean": 48}, "atoms_in_HSE06": {"orbital_that_takes_the_carrier": "By Löwdin's projections at x = 0.5 and one k-point, which can make like atoms differ, it has 75% on Co1 (mostly d), and 2% on the half of the atoms that is furthest from the defect.", "bonds_and_near_distances_that_change_most_Å_from_+1_to_0": ["Si10–Co1 2.742 → 2.476", "Si5–Co1 2.740 → 2.976", "Si4–Co1 2.426 → 2.320", "Si1–Co1 2.425 → 2.321", "Si3–Co1 2.426 → 2.490", "Si2–Co1 2.426 → 2.487"], "columns": "atom | place at x = 0, in Å from the defect's middle | move to x = 1, in Å | moments at x = 0 and 1, in μB", "nearest_atoms": ["Co1 | 0.00 0.00 0.00 | 0.00 -0.22 0.00 | 1.77 1.10", "Si1 | -1.40 -1.40 1.40 | -0.01 0.00 0.01 | 0.03 0.00", "Si2 | -1.40 1.40 -1.40 | 0.05 -0.03 0.05 | 0.03 0.00", "Si3 | 1.40 1.40 1.40 | -0.05 -0.03 -0.05 | 0.03 0.00", "Si4 | 1.40 -1.40 -1.40 | 0.01 0.00 -0.01 | 0.03 0.00", "Si5 | 0.00 2.74 0.00 | 0.00 0.01 0.00 | 0.00 -0.01", "Si6 | 0.00 0.00 2.74 | -0.02 0.00 -0.02 | 0.00 -0.01", "Si7 | 2.74 0.00 0.00 | -0.02 0.00 -0.02 | 0.00 -0.01", "Si8 | -2.74 0.00 0.00 | 0.02 0.00 0.01 | 0.00 -0.01", "Si9 | 0.00 0.00 -2.74 | 0.01 0.00 0.02 | 0.00 -0.01", "Si10 | 0.00 -2.74 0.00 | 0.00 0.04 0.00 | 0.00 -0.02"]}, "curves_in_HSE06": {"columns": "x | Q in u½Å | the cell's energy in eV above its own minimum, of Co_i(+1) | of Co_i(0). Brackets mark a point that the curve leaves out, as one charge's electrons are changing their state there or before it, and a dash one that wasn't obtained.", "points": ["-4.10 | -8.15 | 3.535 | –", "-2.75 | -5.48 | 1.248 | –", "-1.89 | -3.76 | 0.628 | (0.443)", "-0.90 | -1.78 | 0.135 | 0.187", "0.00 | 0.00 | 0.000 | 0.059", "0.25 | 0.50 | 0.011 | 0.045", "0.50 | 0.99 | 0.043 | 0.022", "0.75 | 1.49 | 0.100 | 0.006", "1.00 | 1.99 | 0.184 | 0.000", "2.21 | 4.39 | (1.073) | 0.300", "2.62 | 5.20 | – | 0.641", "3.17 | 6.31 | – | 1.466", "3.65 | 7.27 | – | 2.684"]}, "host_crystal": {"primitive_cell_Å": ["0.0000 2.7221 -2.7221", "-2.7221 -2.7221 0.0000", "0.0000 2.7221 2.7221"], "supercell_matrix": [[-3, -6, -3], [-3, 0, 3], [-3, 0, -3]], "nearest_image_Å": 16.3, "means_over_directions_in_HSE06": {"optical_permittivity": 11.22, "static_permittivity": 11.2}, "masses_of_one_band_and_valley_in_HSE06": {"electron": {"density_of_states": 0.32, "harmonic_mean": 0.26}, "hole": {"density_of_states": 0.57, "harmonic_mean": 0.22}}}, "notes_on_the_results": {"notes_with_values_in_HSE06_unless_they_name_another_method": ["In the search for starts Co_i(0) had another spin within 0.1 eV, so its spin is undecided.", "At the other charge's structure Co_i(0) has a lower electronic state than the one whose values are given: by 0.06 eV in HSE06 (net spin 3 μB) and 0.20 eV in HISS (net spin 3 μB).", "In DD-r²SCAN the level stops moving along the line before it reaches the conduction band. An excited state, which an extended curve may follow, or other motions could still take it there, so this doesn't show that electrons are captured slowly.", "In DD-r²SCAN the carrier changes its orbital on the defect between the minima. The curves keep to one orbital, so barriers beyond that change are less sure.", "In HISS the level lies outside the gap, so one of the two charges would give up its carrier to a band."]}, "run_times": ["HSE06 relaxation and search for lower electronic states in our DFT code, 3 runs (217 atoms): 37 to 140 s each on one H200.", "HSE06 in our DFT code: both charges' relaxations, the points of both curves, and the searches for lower electronic states (217 atoms): 624 s on one H200.", "HSE06 relaxation of the perfect supercell, and band edges in the primitive cell, in our DFT code (216 atoms): 16 s on one H200.", "HSE06 electron–phonon couplings with the band edges in our DFT code (217 atoms): 610 s on one H200.", "DD-r²SCAN in our DFT code: both charges' relaxations, the points of both curves, and the searches for lower electronic states (217 atoms): 1,080 s on one H200.", "DD-r²SCAN relaxation of the perfect supercell, and band edges in the primitive cell, in our DFT code (216 atoms): 21 s on one H200.", "HISS in our DFT code: both charges' relaxations, the points of both curves, and the searches for lower electronic states (217 atoms): 677 s on one H200.", "HISS relaxation of the perfect supercell, and band edges in the primitive cell, in our DFT code (216 atoms): 29 s on one H200.", "r²SCAN in our DFT code: both charges' relaxations, the points of both curves, and the searches for lower electronic states (217 atoms): 5,472 s on 32 vCPUs (AMD EPYC).", "r²SCAN relaxation of the perfect supercell, and band edges in the primitive cell, in our DFT code (216 atoms): 48 s on 32 vCPUs (AMD EPYC)."]}